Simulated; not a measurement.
{"formula": "SrMg11Ag", "space_group": "C2/m", "property": "Bader charges", "method": {"name": "r²SCAN, with Bader's analysis of the density", "program": "our DFT code", "known_error": "In our tests on over 100 crystals, our DFT code's and VASP's mean charges of an element differed by 0.01 e in the median, and by about 0.3 e at most, in perchlorates, where our DFT code's match a calculation with all the electrons."}, "notes": ["A Bader charge is not an oxidation state: in a salt it's usually smaller, and in an alloy it also counts how the atoms share the space.", "Our own script averages the atoms' charges, and gives any maximum of the density on a bond between two like atoms of a non-metal or metalloid to those atoms.", "Electrons between the atoms, as in an electride, count as an atom's unless the density has a maximum there."], "caution": "Some of these results are doubtful; see the notes after them.", "structure": {"cell": {"a": 5.783, "b": 14.665, "c": 7.82, "beta": 110.49}, "sites": [["Sr", "2a", 0, 0, 0], ["Mg", "2c", 0, 0, 0.5], ["Mg", "4e", 0.25, 0.25, 0], ["Mg", "8j", 0.1015, 0.3932, 0.2237], ["Mg", "8j", 0.1795, 0.1745, 0.3587], ["Ag", "2d", 0, 0.5, 0.5]], "relaxed_in": "r²SCAN", "starting_structure": "a calculated one from the Alexandria database"}, "values": {"mean_charges_e": {"Sr": 1.26, "Mg": null, "Ag": -4.56}, "mean_basin_volumes_Å3": {"Sr": 22.7, "Mg": 17.3, "Ag": 63.8}, "electrons_outside_the_atoms_per_formula_unit": null}, "ground_state": {"method": "r²SCAN", "program": "our DFT code", "energy_above_hull_meV_per_atom": 9, "magnetic_order": "none"}, "notes_on_the_results": {"notes": ["The density has maxima away from the nuclei, whose 3.30 electrons per formula unit belong to no atom.", "Some are so faint that a small change of the density could remove them. Mg has +0.60 e with them and about +0.30 without, so its charge is not settled.", "The basins leave out 11% of the cell, where the density is under 0.001 electrons per bohr³ or belongs to no atom."]}, "run_times": {"this_property": ["Our DFT code, r²SCAN single point with Bader charges (13 atoms, 375 k-points): 40 s on 16 vCPUs (AMD EPYC)."]}}